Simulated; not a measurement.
{"formula": "CoO", "space_group": "P6_3mc", "property": "effective masses", "method": {"name": "r²SCAN+U without spin–orbit coupling or phonons, as the bare bands' conductivity masses, averaged over each edge's carriers at 300 K", "program": "The DFT code and BoltzTraP2 26.3.1"}, "notes": ["A carrier's mass is the harmonic mean over directions.", "The distance to the next band is the least at one k-point, among the states within 0.1 eV of the edge.", "The masses are averaged over magnetic domains.", "The moments are held in their order, which a real crystal may have lost at 300 K. Another order, even of nearly the same energy, can halve or double a heavy mass.", "The magnetic cell is 4 times as large as the crystal's primitive cell. That folds the bands, so the next band can be the same one, brought from another wavevector.", "These masses can depend strongly on the U, and with the same U two codes differed by a quarter in one of our tests. Real carriers in such a crystal may hop as small polarons, which are left out.", "The remaining notes are on the crystal's structure and ground state.", "A non-collinear magnetic order, of which none was calculated, may be lower.", "In our tests on oxides, the gap in r²SCAN with a U missed measured ones by 0.5 eV on average, and was about as often too wide as too narrow.", "r²SCAN+U can choose the wrong magnetic order, or give one to a crystal that really has none."], "caution": "Some of these results are doubtful; see the notes after them.", "structure": {"cell": {"a": 3.246, "c": 5.233}, "sites": [["Co", "2b", "1/3", "2/3", 0], ["O", "2b", "1/3", "2/3", 0.3799]], "relaxed_in": "r²SCAN+U (U = 2.3 eV on Co)", "starting_structure": "a calculated one from the Materials Project"}, "values": {"electron_mass_mₑ": 0.39, "electron_masses_by_direction_mₑ": {"in the ab plane": 0.39, "along c": 0.38}, "electron_density_of_states_mass_mₑ": 0.38, "effective_density_of_conduction_states_at_300_K_per_cm3": 5.9e+18, "distance_to_the_next_conduction_band_of_its_spin_eV": 1.2, "hole_mass_mₑ": 3.7, "hole_masses_by_direction_mₑ": {"in the ab plane": 6.4, "along c": 2.0}, "hole_density_of_states_mass_mₑ": 4.7, "effective_density_of_valence_states_at_300_K_per_cm3": 2.6e+20, "distance_to_the_next_valence_band_of_its_spin_eV": 0.07}, "ground_state": {"method": "r²SCAN+U", "program": "dft", "energy_above_hull_meV_per_atom": 0, "magnetic_order": "antiferromagnetic"}, "notes_on_the_results": {"notes": ["The gap of these bands, 1.33 eV, is well under HSE06's, 2.22, but HSE06 can overstate the gaps of such compounds, so either may be the nearer.", "The remaining notes are on the crystal's structure and ground state.", "The lowest calculated mixture of competing phases rests on the fitted energy of Co, with which that metal's compounds are usually off by 0.1 eV for each of its atoms, and seldom by over 0.3. Alloys and other metal-rich compounds of Co are left out in r²SCAN+U, and one of them might lower the mixture."], "on_the_method": {"known_error": "We have no test on magnets or on bands as narrow as its holes', whose masses depend strongly on the functional and the U, and whose real carriers often hop as small polarons."}}, "run_times": {"this_property": ["r²SCAN+U single point with band energies, 6 runs (16 atoms, 288 k-points, spin-polarised): from 18 s (bands at 35 k-points) to 85 s (bands at 320 k-points) on 16 vCPUs (AMD EPYC), summing to 4.5 min.", "BoltzTraP2, band interpolation and Boltzmann transport (16 atoms, 10 bands, 410 irreducible k-points): 20 s on 4 vCPUs (AMD EPYC).", "Together these used 73 vCPU-minutes."]}}